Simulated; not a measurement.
{"formula": "Sr4TiMo3O12", "space_group": "P2/m", "property": "altermagnetism and spin splitting", "method": {"name": "r²SCAN+U (U = 1.4 eV on Ti and 2.7 eV on Mo)", "program": "dft", "known_error": "Its classing of a given order agreed with a second analysis for all 137 antiferromagnets in our tests, so it is as sure as the calculated order and structure."}, "notes": ["In the calculated order, spins are parallel out to 3.96 Å, and opposed in all of the Mo2–Mo3 pairs at 3.97 Å and in all of the Mo1–Mo2 pairs at 4.01 Å. An element's sites are numbered as they come in the structure. The real crystal's pattern can be another.", "The remaining notes are on the crystal's structure and ground state.", "The gap in r²SCAN+U may be too narrow, but a U on Mo or W can also open a gap in a crystal that is really a metal.", "r²SCAN+U can choose the wrong magnetic order, or give one to a crystal that really has none.", "With a U, an order of the d orbitals can distort a crystal far more than it really does."], "structure": {"cell": {"a": 5.598, "b": 8.019, "c": 5.617, "beta": 90.25}, "sites": [["Sr", "2i", 0, 0.2422, 0], ["Sr", "2l", 0.5, 0.2427, 0.5], ["Ti", "1c", 0, 0, 0.5], ["Mo", "1d", 0.5, 0, 0], ["Mo", "1e", 0.5, 0.5, 0], ["Mo", "1f", 0, 0.5, 0.5], ["O", "2j", 0.5, 0.2492, 0], ["O", "2k", 0, 0.2423, 0.5], ["O", "2m", 0.2191, 0, 0.2196], ["O", "2m", 0.2738, 0, 0.7116], ["O", "2n", 0.2112, 0.5, 0.7894], ["O", "2n", 0.2857, 0.5, 0.2948]], "relaxed_in": "r²SCAN+U (U = 1.4 eV on Ti and 2.7 eV on Mo)", "starting_structure": "a guess, made by putting other elements into another crystal's structure, and relaxing or resizing it with learned potentials"}, "values": {"is_altermagnet": false, "largest_spin_moment_within_a_sphere_μB": 1.04}, "ground_state": {"method": "r²SCAN+U", "program": "dft", "energy_above_hull_meV_per_atom": 1, "magnetic_order": "antiferromagnetic"}, "notes_on_the_results": {"notes": ["It isn't an altermagnet, since a translation takes one spin's atoms to the other's, which makes the two spins' bands the same at every k-point. None of the orders that were searched is one.", "The remaining notes are on the crystal's structure and ground state.", "The crystal's structure is within 0.1 Å of space group P4/m.", "The crystal's relaxation began in space group P4/mmm with 20 atoms in the primitive cell, and didn't keep that symmetry."]}}